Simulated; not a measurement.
{"formula": "TiRu7O16", "space_group": "Immm", "property": "core-level shift in X-ray photoemission", "of": {"line": "Ru 3d", "reference": "ruthenium, in space group 194"}, "method": {"name": "r²SCAN without spin–orbit coupling, with a core electron lifted to the Fermi level on one atom in a supercell of 96 atoms, and the valence electrons relaxed (ΔSCF). Our own script subtracts the reference crystal's result", "program": "VASP 6.6.1", "known_error": "Our only tests on magnets were ten lines of Fe, Co, Ni, NiO, Co₃Sn₂S₂, CuBi₂O₄ and VN (to which r²SCAN gives moments), of which divalent Cu's lay 1.5 eV below the measured one, and the others from 0.7 below to 0.4 above, while in ionic oxides without moments most lines were about 1 eV too high."}, "notes": ["The sites of Ru are numbered as the structure lists them, and a value without a site is the mean over its atoms.", "A positive shift is a higher binding energy than the reference's. The initial-state part is from the level's depth in the ground state, and the screening part is positive where the hole is screened less well than in the reference. Satellites, vibrations and surfaces are left out.", "The level's depth is from the crystal's own cell, and the screening part from two runs of the supercell with the same settings, with the hole and without. There the hole's atom is a species of its own, and the others may have softer PAW files.", "The reference was calculated at its measured structure.", "The remaining notes are on the crystal's structure and ground state.", "Without a U, r²SCAN can turn an insulating oxide or halide with moments into a metal.", "r²SCAN can give a metal moments that are too large, or that the real one lacks, and can choose the wrong order."], "caution": "Some of these results are doubtful; see the notes after them.", "values": {"binding_energy_from_the_fermi_level_eV": 280.68, "binding_energy_shift_eV": 0.68, "initial_state_part_eV": 0.79, "screening_part_eV": -0.11, "binding_energy_from_the_fermi_level_by_site_eV": {"Ru1": 280.63, "Ru2": 280.7, "Ru3": 280.7, "Ru4": 280.66}, "binding_energy_shift_by_site_eV": {"Ru1": 0.63, "Ru2": 0.7, "Ru3": 0.7, "Ru4": 0.66}, "initial_state_part_by_site_eV": {"Ru1": 0.64, "Ru2": 0.81, "Ru3": 0.82, "Ru4": 0.81}, "screening_part_by_site_eV": {"Ru1": -0.01, "Ru2": -0.11, "Ru3": -0.13, "Ru4": -0.16}, "counted_from": "the Fermi level", "reference_counted_from": "the Fermi level"}, "structure": {"cell": {"a": 6.401, "b": 6.406, "c": 12.325}, "sites": [["Ti", "2a", 0, 0, 0], ["Ru", "2c", 0.5, 0.5, 0], ["Ru", "4i", 0, 0, 0.2483], ["Ru", "4j", 0.5, 0, 0.126], ["Ru", "4j", 0.5, 0, 0.3744], ["O", "4e", 0.3061, 0, 0], ["O", "4f", 0.1958, 0.5, 0], ["O", "8l", 0, 0.1962, 0.374], ["O", "8l", 0, 0.1973, 0.1222], ["O", "8m", 0.3018, 0, 0.2499]], "relaxed_in": "r²SCAN", "starting_structure": "an ordered model of a disordered alloy, made by putting other elements into a structure from the Materials Project or the Crystallography Open Database and relaxing it with the learned potential PET-OMat"}, "ground_state": {"method": "r²SCAN", "program": "our DFT code", "energy_above_hull_meV_per_atom": 22, "magnetic_order": "ferrimagnetic"}, "notes_on_the_results": {"notes": ["The spins were started in the crystal's ferrimagnetic order. The reference, ruthenium, is calculated with no moments allowed, so any shift includes what the moments themselves do. The calculated moment on Ru, if it is real, would split the line into a multiplet. That is left out, since the level is averaged over both spins, so a spectrum's tallest peak may lie elsewhere. The hole changes its atom's valence moment from 0.8 to 0.2 μB at Ru1, from 0.8 to 0.2 μB at Ru2, from 0.9 to 0.2 μB at Ru3 and from 0.9 to 0.1 μB at Ru4. A real line then has satellites, and this is the energy of its best screened part.", "A magnetic oxide or halide that has no gap here may be a false metal, whose orbitals can rearrange throughout the supercell once the hole lowers the symmetry, and so make the hole too cheap. A cell of 48 atoms gives the same cost within 0.1 eV, which shows no sign of such a rearrangement. It doesn't tell whether the real crystal has a gap.", "The remaining notes are on the crystal's structure and ground state.", "The ground state leaves out spin–orbit coupling, which is strong on Ru, and can change or remove the moments, and with them the order and any gap."]}, "run_times": {"this_property": ["VASP, r²SCAN ground state with its core levels, 2 runs: 35 s (2 atoms, 9,216 k-points) and 24 min (24 atoms, 360 k-points, spin-polarised) on 16 vCPUs (AMD EPYC).", "VASP, r²SCAN ΔSCF core-level binding energy from a ground state and a core-hole run, 9 runs: from 7.2 min (36 atoms, 4×4×4 k-mesh) to 1.7 h (96 atoms, 32 k-points, spin-polarised) on 16 vCPUs (AMD EPYC), summing to 6.9 h.", "Together these used 116 vCPU-hours.", "Its runs, timed or not, include those on its reference."]}}